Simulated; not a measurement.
{"formula": "Ca2TaWO6", "space_group": "P2_1/c", "property": "magnetic ordering temperature, exchange couplings and magnons", "method": {"name": "r²SCAN+U (U = 3 eV on W) fit to collinear orders' energies, with a classical Monte Carlo", "program": "The DFT code and UppASD 6.0.2", "known_error": "On oxides and fluorides with a U it was mostly too low, and came within a quarter of the measured ordering temperature for 7 of 9 in our first test but only 1 of 11 in a second, where it gave 0.1 to 2 times the measured one, and it was far too high for a ferromagnetic iodide."}, "notes": ["These values belong to the calculated collinear order, which may well not be the real one, and another order would have others.", "The couplings are from the energies of collinear orders, with the relaxed crystal held. 17 runs were made, in cells of up to 40 atoms. The k-meshes have 18 to 36 points.", "The model leaves out anisotropy, which can hold a collinear order against a small gain.", "The Curie–Weiss temperature is much rougher than an ordering temperature, and can have the wrong sign where couplings compete.", "A coupling's neighbours are the number of such pairs that an atom of its first site has, on average.", "With the same couplings, quantum spins S would have mean-field and Curie–Weiss temperatures (S + 1)/S times as large as these classical ones.", "With a U the couplings and magnons may still be too strong. Classical spins order too low, which can hide that in the temperature.", "The values leave out spin–orbit coupling.", "The remaining notes are on the crystal's structure and ground state.", "A non-collinear magnetic order, of which none was calculated, may be lower.", "The gap in r²SCAN+U may be too narrow, but a U on Mo or W can also open a gap in a crystal that is really a metal.", "The magnetic orders were compared without spin–orbit coupling, which is strong on W, and can change which is lowest.", "r²SCAN+U can choose the wrong magnetic order, or give one to a crystal that really has none."], "caution": "Some of these results are doubtful; see the notes after them.", "values": {"neel_temperature_K": null, "mean_field_temperature_K": null, "curie_weiss_temperature_K": -154, "model_keeps_the_order": false, "magnon_bandwidth_meV": null, "mean_spins_with_what_they_induce_μB": {"W": 3.0}, "chief_couplings": [{"pair": "W–W", "distance_Å": 5.48, "neighbours": 2, "spins": "parallel", "J_meV": -1.28}, {"pair": "W–W", "distance_Å": 5.56, "neighbours": 4, "spins": "half opposed", "J_meV": -2.68}, {"pair": "W–W", "distance_Å": 5.59, "neighbours": 4, "spins": "half opposed", "J_meV": -3.15}, {"pair": "W–W", "distance_Å": 5.69, "neighbours": 2, "spins": "opposed", "J_meV": -3.96}, {"pair": "W–W", "distance_Å": 7.86, "neighbours": 2, "spins": "parallel", "J_meV": -0.74}, {"pair": "W–W", "distance_Å": 7.9, "neighbours": 2, "spins": "opposed", "J_meV": -2.26}]}, "structure": {"cell": {"a": 5.483, "b": 5.69, "c": 9.558, "beta": 124.64}, "sites": [["Ca", "4e", 0.266, 0.0522, 0.7528], ["Ta", "2a", 0, 0, 0], ["W", "2d", 0.5, 0, 0.5], ["O", "4e", 0.1418, 0.0389, 0.2418], ["O", "4e", 0.2481, 0.7132, 0.0568], ["O", "4e", 0.3393, 0.1934, 0.0464]], "relaxed_in": "r²SCAN+U (U = 3 eV on W)", "starting_structure": "a calculated one from the Alexandria database"}, "ground_state": {"method": "r²SCAN+U", "program": "dft", "energy_above_hull_meV_per_atom": 65, "magnetic_order": "antiferromagnetic"}, "notes_on_the_results": {"notes": ["They are fitted to E = −Σ J e·e over pairs of unit vectors, so a positive J favours parallel spins. There are 6 couplings, out to 7.9 Å, which take in those of longer bonds. The fit has no separate term for one bond within that reach, at 7.90 Å, so its coupling is either missing or taken in by others. The fit misses the energies by 0.11 meV per spin, where those energies span 26 meV per spin. One of the orders lies 1.4 meV per spin below the calculated order.", "All of one atom's couplings add up to: W +8.39 meV. In such a sum each counts as positive where it favours this order. In the model, parallel spins lie 24 meV per spin above this order, with the structure held.", "Cooled in UppASD, the model ends in a spiral or canted state, 2.7 meV per spin below this order. That gain is 39.3% of the cooled state's energy. In that state the W–W pairs at 5.56 Å that are parallel in this order have a mean cosine of −0.50, and the W–W pairs at 5.59 Å that are parallel in this order have a mean cosine of −0.50.", "In a classical Monte Carlo (UppASD) the cooled state orders at 26 K, against 53 K in mean field. Since that state isn't the collinear order that was calculated, neither of its temperatures is given as a value.", "The remaining notes are on the crystal's structure and ground state.", "The lowest calculated mixture of competing phases rests on the fitted energy of W, with which that metal's compounds are usually off by 0.1 eV for each of its atoms, and seldom by over 0.3. Alloys and other metal-rich compounds of W are left out in r²SCAN+U, and one of them might lower the mixture.", "In rougher runs, whose k-points may differ, another magnetic order lies only 1.1 meV per W above the one that is given, and has a gap in r²SCAN+U that is about 0.3 eV narrower.", "The ground state's band edges weren't searched for again with spin–orbit coupling, so its gap with that may be too wide."]}, "run_times": {"this_property": ["r²SCAN+U single point, 16 runs (spin-polarised): from 13 s to 35 s (both of those: 40 atoms, 24 k-points) on 16 vCPUs, summing to 5.1 min.", "r²SCAN+U single point (20 atoms, 36 k-points, spin-polarised): 20 s on 4 vCPUs (AMD EPYC).", "UppASD, classical Heisenberg Monte Carlo temperature scan with the model's ground state (4 spins and 32 couplings per cell, supercells of some thousands of spins): 23 s on 16 vCPUs (Intel Xeon).", "Together these used 90 vCPU-minutes."]}}